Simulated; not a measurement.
{"formula": "Y6CoBr10", "space_group": "P-1", "property": "band gap", "method": {"name": "HSE06, without phonons or spin–orbit coupling", "program": "dft", "known_error": "In our tests on 44 magnetic insulators of 3d metals, HSE06 missed the measured gap, mostly an edge of absorption, by 0.7 eV on average, and was usually too wide."}, "notes": ["Whether the gap is direct is judged in the zone of the magnetic cell, which is twice as large as the crystal's primitive cell and folds its bands.", "HSE06 can hold up moments and open a false gap in a compound that is really a metal, as many with one d electron or a mixed valence are.", "The remaining notes are on the crystal's structure and ground state.", "r²SCAN+rVV10 can choose the wrong magnetic order, or give one to a crystal that really has none."], "caution": "Some of these results are doubtful; see the notes after them.", "structure": {"cell": {"a": 7.206, "b": 8.881, "c": 9.031, "alpha": 108.52, "beta": 97.37, "gamma": 105.78}, "sites": [["Y", "2i", 0.0282, 0.7109, 0.9122], ["Y", "2i", 0.1219, 0.0438, 0.7499], ["Y", "2i", 0.3666, 0.1388, 0.1801], ["Co", "1a", 0, 0, 0], ["Br", "2i", 0.0884, 0.3734, 0.8205], ["Br", "2i", 0.2037, 0.7312, 0.6424], ["Br", "2i", 0.2662, 0.0898, 0.4658], ["Br", "2i", 0.362, 0.4671, 0.278], ["Br", "2i", 0.4496, 0.8148, 0.0886]], "relaxed_in": "r²SCAN+rVV10", "starting_structure": "a calculated one from the Materials Project"}, "values": {"band_gap_eV": 0.83, "gap_type": "indirect, but nearly direct", "least_direct_gap_eV": 0.86, "sizes_of_the_largest_moments_within_atomic_spheres_μB": {"Co": 1.21, "Y": 0.12}}, "ground_state": {"method": "r²SCAN+rVV10", "program": "dft", "energy_above_hull_meV_per_atom": 0, "band_gap_eV": 0.39, "magnetic_order": "antiferromagnetic", "kind_of_order_is_decided_in_this_method": false}, "notes_on_the_results": {"notes": ["The moments change markedly in HSE06: one on Co is 1.21 μB, against 0.40 μB in r²SCAN+rVV10.", "The remaining notes are on the crystal's structure and ground state.", "The magnetic order is undecided, since the lowest states are too close to rank with confidence. The spins lie 7.2 Å or more apart and hardly couple, so they would be paramagnetic at all but the lowest temperatures.", "The gap depends on the order: in r²SCAN+rVV10 and on the same k-points, another state, with a net moment of 1.0 μB per formula unit, has a gap that is 0.10 eV narrower."]}, "run_times": {"this_property": ["HSE06 single point with band energies (34 atoms, 6 k-points, bands at 7 k-points, spin-polarised): 2.3 min on 32 vCPUs (AMD EPYC).", "PBEsol+U single point, 4 runs (34 atoms, 4 k-points, spin-polarised): 25 to 29 s each on 4 vCPUs (AMD EPYC), summing to 1.8 min.", "PBEsol+U search for the lowest filling of the orbitals (34 atoms, 4 k-points, spin-polarised, light settings): 87 s on 4 vCPUs (AMD EPYC).", "HSE06 single point with band energies (34 atoms, 6 k-points, bands at 7 k-points, spin-polarised): 24 min on 32 vCPUs (AMD EPYC).", "Together these used 14 vCPU-hours."]}}